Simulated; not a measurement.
{"formula": "V3C2P", "space_group": "P6_3/mmc", "property": "plasma frequency and Fermi velocity", "method": {"name": "r²SCAN", "program": "The DFT code and BoltzTraP2 26.3.1", "known_error": "In our tests on 28 metals, its plasma frequencies missed the measured ones by 13% in the median and were mostly too high, most of all in the magnets Fe and FeSn, at 1.7 and 2.6 times the measured."}, "notes": ["BoltzTraP2 interpolated the bands from 16653 irreducible k-points. The sums over the Fermi surface are at 300 K, without spin–orbit coupling. The plasma frequency is Drude's, unscreened. All electrons are taken to have one mean free path λ, which isn't calculated. Correlations that make electrons heavier are left out."], "caution": "Some of these results are doubtful; see the notes after them.", "structure": {"cell": {"a": 3.022, "c": 15.647}, "sites": [["V", "2a", 0, 0, 0], ["V", "4f", "1/3", "2/3", 0.1429], ["C", "4f", "1/3", "2/3", 0.5763], ["P", "2b", 0, 0, 0.25]], "relaxed_in": "r²SCAN", "starting_structure": "a calculated one from the Open Quantum Materials Database"}, "values": {"plasma_frequency_eV": 4.47, "rms_fermi_velocity_1e5_m_per_s": 3.4, "resistivity_times_mean_free_path_1e-16_ohm_m2": 9.07, "lowest_plasma_frequency_eV": 4.33, "highest_plasma_frequency_eV": 4.75, "resistivity_times_mean_free_path_along_best_axis_1e-16_ohm_m2": 8.55, "resistivity_times_mean_free_path_along_worst_axis_1e-16_ohm_m2": 9.36}, "ground_state": {"method": "r²SCAN", "program": "dft", "energy_above_hull_meV_per_atom": 60, "magnetic_order": "none"}, "notes_on_the_results": {"notes": ["The plasma frequency is 4.33 eV in the ab plane and 4.75 along c, with a root mean square of 4.47. On their own k-mesh, these sums have 0.68 states per eV and atom at the Fermi level.", "The resistivity times λ is 9.36 × 10⁻¹⁶ Ω m² in the ab plane and 8.55 along c, with a harmonic mean of 9.07.", "These figures aren't quite converged: between the two densest k-meshes that were used, the lowest, the middle and the highest plasma frequency differ by 0.00, 0.00 and 0.48 eV, and their root mean square by 4%."]}, "run_times": {"this_property": ["r²SCAN single point with band energies (12 atoms, 507 k-points, bands at 54 k-points): 27 s on 4 vCPUs (Intel Xeon).", "r²SCAN single point with band energies, 25 runs (12 atoms, 507 k-points): from 8 s (bands at 156 k-points) to 47 s (bands at 1,666 k-points) on 16 vCPUs, summing to 10 min.", "BoltzTraP2, band interpolation and Boltzmann transport, 5 runs (12 atoms, 8 bands): from 4 s (156 irreducible k-points) to 56 s (2,317 irreducible k-points) on 4 vCPUs (AMD EPYC), summing to 85 s.", "BoltzTraP2, band interpolation and Boltzmann transport, 2 runs (12 atoms, 8 bands): 3.4 min (5,805 irreducible k-points) and 34 min (16,653 irreducible k-points) on 32 vCPUs (Intel Xeon).", "Together these used 23 vCPU-hours."]}}